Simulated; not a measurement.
{"material": "amorphous Hf₇₂La₁₇Ti₁₁ oxide", "family": "amorphous high-κ oxides", "design": {"base": "Hf", "second": "Ti", "second_percent": 11, "third": "La", "third_percent": 17, "fourth": null, "fourth_percent": 0, "nitrogen": 0}, "nominal_atomic_percent": {"Hf": 24.7, "La": 5.83, "O": 65.69, "Ti": 3.77}, "method": "One cell of this glass, which learned potentials quenched from the melt and DFT then relaxed. One cell's values scatter about the glass's. Springs kept the hot anions from pairing. So fast a quench leaves more disorder than a real glass has, and the composition may really crystallise or unmix. VASP then calculated the cells in r²SCAN+rVV10 at one k-point, without spin. A cell counts as relaxed if no force is over 0.15 eV/Å. A learned potential proposes how the ions follow a strain or a field, and directions in which it slides are pinned. That can leave one cell's modulus a fifth too high. The moduli are Voigt's averages, an upper bound. Neighbours are counted within 1.32 times the cation's usual distance to its three nearest anions, and their means are over the cations. The mean bond length averages each kind of bond's median. The formation energy is from the elements' crystals and molecules, whose runs had their own cutoff and k-meshes, with no correction. The electrons' responses are plain r²SCAN's. The spectrum is of independent electrons on a finer mesh, with the empty bands raised by HSE06's shift. Tauc's line is fitted where α is 30,000 to 200,000 per cm, and no gap is given where it ends well below the cells' lowest transitions. The index is at 633 nm, from ε∞ in a finite field, with that spectrum's dispersion.", "check_against_measurements": {"summary": "Against measurements on dense films and bulk glasses of oxides and oxynitrides, this method's mean error, and its root-mean-square error in a change, were: density 1% low and 5% (45 cases); Young's modulus 18% low and 21% (29 cases); index 1% high and 3% (34 cases); dielectric constant κ 3% low and 37% (76 cases); Tauc gap 13% low and 23% (31 cases, and 1 with no value). Over amorphous materials of all sorts, they were 1% high and 2% for 50 bond lengths, and 1% high and 13% for 53 coordination numbers. No formation energy or thermal conductivity was compared.", "properties": {"density": {"bar": "met", "least_change_taken_as_resolved": "12%"}, "Young's modulus": {"bar": "missed, with an error in a change of 21% (23% among films), against a bar of 11% and 64% for predicting no change", "least_change_taken_as_resolved": "26%"}, "refractive index": {"bar": "missed, with an error in a change of 4.1% among films, against a bar of 3.5% and 19% for predicting no change", "least_change_taken_as_resolved": "7%"}, "dielectric constant κ": {"bar": "missed, with an error in a change of 37% (45% among films), against a bar of 15% and 90% for predicting no change", "least_change_taken_as_resolved": "57%"}, "Tauc gap": {"bar": "missed, with an error in a change of 23%, against a bar of 9% and 39% for predicting no change", "least_change_taken_as_resolved": "26%"}, "mean bond length": {"bar": "missed, with an error in a change of 2.7% among films, against a bar of 2% and 22% for predicting no change", "least_change_taken_as_resolved": "4%"}, "mean coordination number": {"bar": "missed, with an error in a change of 13% (15% among films), against a bar of 10% and 69% for predicting no change", "least_change_taken_as_resolved": "17%"}}}, "atoms_in_the_cell": {"Hf": 25, "La": 6, "O": 67, "Ti": 4}, "density_g_per_cm3": 8.199, "youngs_modulus_gpa": 124.135, "mean_coordination": 6.257, "mean_bond_length_angstrom": 2.181, "formation_energy_ev_per_atom": -3.698, "static_dielectric_constant": 20.735, "refractive_index": 2.103, "tauc_gap_ev": 4.421, "bulk_modulus_gpa": 112.033, "shear_modulus_gpa": 47.188, "electronic_dielectric_constant": 4.283, "hse06_gap_between_levels_at_gamma_ev": 4.124, "failures": [], "structure_from_the_learned_potential": {"cubic_cell_side_angstrom": 11.008, "positions_angstrom": {"Hf": [[6.537, 8.049, 5.749], [8.49, 10.977, 7.487], [8.949, 3.49, 1.857], [0.441, 3.967, 4.186], [7.067, 2.234, 4.528], [5.274, 5.402, 3.203], [1.207, 2.891, 7.29], [8.398, 5.976, 4.01], [9.666, 8.726, 5.278], [2.0, 7.188, 9.99], [3.97, 3.072, 5.029], [7.672, 6.364, 0.746], [6.698, 7.747, 8.918], [7.524, 2.25, 10.037], [4.473, 10.456, 3.775], [10.197, 0.542, 10.332], [2.584, 0.147, 9.271], [9.909, 4.357, 9.514], [5.656, 10.709, 9.551], [10.933, 6.151, 7.067], [7.606, 4.73, 7.196], [4.816, 8.103, 1.17], [2.24, 7.514, 3.87], [10.072, 0.903, 4.617], [4.997, 4.748, 10.462]], "La": [[7.842, 10.073, 2.187], [1.285, 9.83, 1.431], [5.071, 1.714, 1.35], [1.624, 3.215, 0.574], [1.582, 9.614, 6.488], [3.668, 5.991, 7.011]], "O": [[1.164, 4.752, 6.118], [9.767, 10.075, 8.986], [5.158, 9.894, 1.957], [0.16, 2.02, 3.171], [2.794, 9.425, 3.308], [5.575, 2.14, 6.001], [1.194, 5.78, 0.227], [0.711, 3.451, 9.194], [0.589, 8.356, 4.842], [2.986, 8.281, 0.369], [0.935, 7.778, 2.158], [10.466, 8.165, 7.358], [10.194, 10.599, 6.304], [2.957, 7.732, 5.69], [7.107, 3.042, 0.853], [4.02, 0.241, 10.71], [7.651, 6.685, 7.288], [2.375, 9.318, 8.786], [9.534, 4.281, 3.746], [2.327, 3.166, 3.828], [3.839, 3.714, 0.799], [3.981, 5.061, 4.794], [1.521, 0.973, 7.756], [10.37, 6.25, 9.094], [6.118, 0.725, 3.433], [7.962, 9.326, 6.328], [3.64, 5.846, 9.622], [5.417, 2.81, 9.786], [5.462, 5.93, 1.107], [8.538, 1.885, 3.141], [5.651, 4.251, 7.638], [7.141, 9.737, 8.578], [2.603, 0.99, 1.985], [3.255, 3.107, 7.012], [5.346, 7.681, 7.399], [3.498, 1.038, 4.645], [6.595, 5.997, 9.968], [9.774, 6.501, 5.41], [1.159, 5.753, 3.471], [8.283, 1.232, 5.787], [9.404, 6.639, 2.217], [9.111, 1.462, 8.851], [5.433, 8.734, 10.213], [9.745, 4.484, 7.418], [0.084, 2.455, 5.703], [4.059, 7.045, 2.852], [7.379, 5.041, 2.448], [5.321, 9.387, 5.087], [8.063, 8.029, 4.187], [8.448, 7.771, 10.171], [4.271, 0.663, 8.202], [5.384, 3.304, 3.495], [7.97, 3.922, 9.052], [0.367, 8.404, 10.433], [9.821, 10.532, 0.917], [0.986, 0.045, 4.501], [9.575, 2.429, 0.092], [1.141, 0.73, 10.62], [9.134, 4.993, 0.268], [6.852, 0.472, 10.964], [1.691, 6.703, 8.019], [6.346, 6.331, 4.592], [7.548, 4.124, 5.316], [6.931, 8.028, 1.53], [6.701, 1.261, 8.287], [9.502, 10.171, 3.777], [0.058, 4.152, 1.87]], "Ti": [[5.173, 2.342, 7.814], [1.885, 1.316, 3.594], [0.182, 6.152, 1.828], [10.017, 8.214, 9.284]]}}, "structure_relaxed_by_dft": {"cubic_cell_side_angstrom": 10.993, "positions_angstrom": {"Hf": [[6.523, 8.022, 5.737], [8.477, 10.948, 7.476], [8.933, 3.491, 1.848], [0.44, 3.975, 4.189], [7.059, 2.241, 4.527], [5.26, 5.385, 3.184], [1.193, 2.891, 7.285], [8.38, 5.959, 4.007], [9.643, 8.718, 5.267], [2.01, 7.187, 9.967], [3.957, 3.07, 5.013], [7.661, 6.356, 0.742], [6.679, 7.724, 8.912], [7.512, 2.244, 10.013], [4.48, 10.443, 3.789], [10.188, 0.554, 10.308], [2.581, 0.156, 9.252], [9.923, 4.344, 9.522], [5.647, 10.68, 9.529], [10.914, 6.154, 7.053], [7.623, 4.718, 7.204], [4.816, 8.096, 1.17], [2.244, 7.497, 3.857], [10.044, 0.914, 4.611], [4.992, 4.743, 10.438]], "La": [[7.835, 10.076, 2.181], [1.287, 9.819, 1.423], [5.066, 1.694, 1.34], [1.62, 3.161, 0.628], [1.577, 9.587, 6.477], [3.65, 5.971, 7.002]], "O": [[1.165, 4.752, 6.113], [9.759, 10.068, 8.977], [5.141, 9.889, 1.959], [0.159, 2.021, 3.16], [2.791, 9.428, 3.321], [5.575, 2.155, 5.994], [1.178, 5.778, 0.214], [0.743, 3.424, 9.202], [0.587, 8.319, 4.843], [2.98, 8.269, 0.378], [0.926, 7.772, 2.164], [10.427, 8.163, 7.346], [10.174, 10.582, 6.292], [2.967, 7.723, 5.676], [7.098, 3.036, 0.853], [4.014, 0.237, 10.686], [7.653, 6.674, 7.275], [2.372, 9.301, 8.809], [9.515, 4.268, 3.736], [2.311, 3.165, 3.822], [3.836, 3.71, 0.791], [3.967, 5.056, 4.777], [1.515, 0.968, 7.728], [10.349, 6.243, 9.074], [6.113, 0.728, 3.427], [7.934, 9.317, 6.31], [3.631, 5.844, 9.598], [5.414, 2.801, 9.77], [5.451, 5.926, 1.094], [8.534, 1.885, 3.149], [5.659, 4.255, 7.641], [7.144, 9.704, 8.578], [2.597, 1.021, 1.961], [3.246, 3.116, 7.002], [5.342, 7.641, 7.388], [3.5, 1.041, 4.629], [6.591, 5.975, 9.95], [9.754, 6.48, 5.403], [1.164, 5.747, 3.461], [8.264, 1.236, 5.789], [9.39, 6.626, 2.212], [9.093, 1.463, 8.825], [5.412, 8.708, 10.196], [9.763, 4.448, 7.424], [0.083, 2.449, 5.686], [4.049, 7.035, 2.836], [7.365, 5.033, 2.443], [5.306, 9.384, 5.118], [8.049, 8.013, 4.18], [8.433, 7.746, 10.162], [4.265, 0.66, 8.18], [5.381, 3.292, 3.497], [7.977, 3.929, 9.064], [0.358, 8.384, 10.419], [9.825, 10.536, 0.918], [0.973, 0.041, 4.498], [9.576, 2.442, 0.075], [1.148, 0.743, 10.603], [9.124, 4.99, 0.278], [6.839, 0.463, 10.946], [1.677, 6.728, 7.995], [6.326, 6.328, 4.561], [7.542, 4.131, 5.312], [6.925, 8.025, 1.519], [6.687, 1.248, 8.272], [9.491, 10.161, 3.774], [0.057, 4.153, 1.883]], "Ti": [[5.163, 2.339, 7.801], [1.876, 1.304, 3.588], [0.181, 6.147, 1.808], [9.994, 8.204, 9.266]]}}, "run_times": ["melt and quench on the learned potential PET-MAD-S 1.6 (with VASP's single points, to correct its pressure), 6 runs (99 to 102 atoms): 8,502 to 9,696 s each on 4 vCPUs (AMD EPYC, Intel Xeon).", "r²SCAN+rVV10 relaxation in VASP, 6 runs (99 to 102 atoms): 518 to 4,001 s each on 16 vCPUs (AMD EPYC, Intel Xeon).", "r²SCAN response to a field in VASP, 4 runs (99 to 102 atoms): 2,519 to 3,732 s each on 16 vCPUs (AMD EPYC).", "r²SCAN+rVV10 force constants in VASP, 4 runs (99 to 102 atoms): 1,084 to 4,147 s each on 16 vCPUs (AMD EPYC).", "r²SCAN+rVV10 elastic constants in VASP, 6 runs (99 to 102 atoms): 1,278 to 4,815 s each on 16 vCPUs (AMD EPYC, Intel Xeon).", "HSE06 levels in VASP, 4 runs (99 to 102 atoms): 398 to 451 s each on 16 vCPUs (AMD EPYC, Intel Xeon).", "r²SCAN optical spectrum in VASP, 4 runs (99 to 102 atoms): 704 to 1,319 s each on 16 vCPUs (AMD EPYC, Intel Xeon)."]}